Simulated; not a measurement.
{"material": "amorphous Nd₀.₆Sc₀.₄O₁.₅ on 4H-SiC", "family": "amorphous insulators on GaN and silicon carbide", "design": {"channel": "4H-SiC", "host": "Nd", "guest": "Sc", "share": 0.4, "nitrogen": 0}, "what": "one periodic stack of amorphous Nd₀.₆Sc₀.₄O₁.₅ and 4H-SiC(0001), with two interfaces", "formula": "Nd23Sc15C120H24O69Si120", "method": "Quenched from the melt with the learned potential PET-MAD, and partly relaxed in r²SCAN (our DFT code) with the channel's inner planes held. The barriers use this stack's line-up, HSE06 edges for the channel, and dielectric-dependent PBE0 edges for the vibrating glass. The channel is two mirrored halves, whose backs are capped with hydrogen and face each other across a gap.", "check_against_measurements": {"summary": "Barriers for holes were compared with 18 photoemission values from three groups, mostly of simple oxides on GaN. A change of insulator within one group's values was 0.63 eV off, against 1.03 eV for predicting no change, but among the metal oxides alone it was hardly better than predicting no change. Barriers for electrons failed the same check (1.6 eV off, no better than no change), and oxynitrides, the interface's own dipole and the other properties are unchecked.", "properties": {"barrier for holes": {"bar": "missed, with an error in a change of 0.63 eV, where 0.5 was allowed and predicting no change gives 1.03", "least_change_taken_as_resolved": "0.65 eV"}}, "failed": {"barrier for electrons": "an error in a change of 1.63 eV, against a bar of 0.50 and 1.60 for predicting no change"}}, "known_limit": "Against 12 measured cases on GaN and SiC, ten of this method's conduction edges were within about 0.8 eV, as often high as low. MgO's was about 3 eV too low, and that of an oxide of Al and Ti 1.5 eV too high. So a change in the barrier for electrons between insulators was no better than predicting none. Where our DFT code holds a lanthanide's 4f shell in the core, it uses pslibrary's PAW files with an added f projector. That projector was set by agreement with VASP, so a repeat in VASP isn't wholly independent.", "caveats": ["The learned potential treated Nd as La. DFT has Nd with its 4f shell in the core, so the edges leave out any 4f levels.", "By our own rule, a cell is partly crystallised if its cations' strongest Bragg peak is over half a perfect crystal's. Glassy ones have 0.15 to 0.4 of it, and some lie between.", "The hybrid's gaps of these glasses can miss those of real films by about 2 eV either way. Silica's is 9.9 eV against a measured 8.9 (Afanas'ev and Stesmans, 2000), and MgO's barriers on GaN are 2.3 eV for holes and 0.1 for electrons, against a measured 1.2 and 2.8 (Supardan and colleagues, 2019)."], "quench_ps": 13.8, "partly_crystallised": false, "strongest_bragg_peak_of_the_cations": 0.296, "barriers_ev": {"electrons": -0.028, "holes": 2.203}, "r2scan_gap_at_one_k_point_ev": 1.209, "largest_force_left_ev_angstrom": 0.053, "structure_from_learned_potential": {"lattice_angstrom": [[9.228, 5.328, 0.0], [-9.228, 5.328, 0.0], [0.0, 0.0, 46.233]], "sites_fractional": [["Si", 1.0, 0.4995, 0.5921], ["Si", 0.1617, 0.8352, 0.5928], ["Si", 0.9968, 0.999, 0.5932], ["Si", 0.1677, 0.3341, 0.5918], ["Si", 0.3334, 0.6661, 0.5924], ["Si", 0.3321, 0.1684, 0.594], ["Si", 0.4998, 0.5002, 0.5941], ["Si", 0.6668, 0.843, 0.5926], ["Si", 0.4957, 0.9998, 0.5923], ["Si", 0.6685, 0.3345, 0.5942], ["Si", 0.8306, 0.6706, 0.5942], ["Si", 0.8383, 0.17, 0.5935], ["C", 0.1667, 0.6683, 0.5795], ["C", 0.3306, 0.0018, 0.5794], ["C", 0.166, 0.1664, 0.5794], ["C", 0.3347, 0.5009, 0.5793], ["C", 0.497, 0.8342, 0.5789], ["C", 0.5011, 0.3342, 0.5802], ["C", 0.6645, 0.6703, 0.5804], ["C", 0.8344, 0.0035, 0.5788], ["C", 0.6671, 0.1672, 0.5804], ["C", 0.8329, 0.5024, 0.5803], ["C", 0.9963, 0.833, 0.5792], ["C", 0.0017, 0.3351, 0.5786], ["Si", 0.1667, 0.667, 0.5384], ["Si", 0.3327, 0.0006, 0.5384], ["Si", 0.1665, 0.1663, 0.5385], ["Si", 0.3339, 0.5003, 0.5383], ["Si", 0.4994, 0.8333, 0.5381], ["Si", 0.5002, 0.3334, 0.5389], ["Si", 0.6664, 0.6673, 0.5389], ["Si", 0.8336, 0.0007, 0.5383], ["Si", 0.6668, 0.1669, 0.5388], ["Si", 0.8329, 0.5005, 0.5388], ["Si", 0.999, 0.8331, 0.5384], ["Si", 0.0001, 0.3333, 0.5381], ["C", 0.1667, 0.5, 0.5248], ["C", 0.3333, 0.8333, 0.5248], ["C", 0.1667, 1.0, 0.5248], ["C", 0.3333, 0.3333, 0.5248], ["C", 0.5, 0.6667, 0.5248], ["C", 0.5, 0.1667, 0.5248], ["C", 0.6667, 0.5, 0.5248], ["C", 0.8333, 0.8333, 0.5248], ["C", 0.6667, 1.0, 0.5248], ["C", 0.8333, 0.3333, 0.5248], ["C", 0.0, 0.6667, 0.5248], ["C", 0.0, 0.1667, 0.5248], ["Si", 0.1667, 0.5, 0.4838], ["Si", 0.3333, 0.8333, 0.4838], ["Si", 0.1667, 1.0, 0.4838], ["Si", 0.3333, 0.3333, 0.4838], ["Si", 0.5, 0.6667, 0.4838], ["Si", 0.5, 0.1667, 0.4838], ["Si", 0.6667, 0.5, 0.4838], ["Si", 0.8333, 0.8333, 0.4838], ["Si", 0.6667, 1.0, 0.4838], ["Si", 0.8333, 0.3333, 0.4838], ["Si", 0.0, 0.6667, 0.4838], ["Si", 0.0, 0.1667, 0.4838], ["C", 0.1667, 0.6667, 0.4702], ["C", 0.3333, 0.0, 0.4702], ["C", 0.1667, 0.1667, 0.4702], ["C", 0.3333, 0.5, 0.4702], ["C", 0.5, 0.8333, 0.4702], ["C", 0.5, 0.3333, 0.4702], ["C", 0.6667, 0.6667, 0.4702], ["C", 0.8333, 0.0, 0.4702], ["C", 0.6667, 0.1667, 0.4702], ["C", 0.8333, 0.5, 0.4702], ["C", 0.0, 0.8333, 0.4702], ["C", 0.0, 0.3333, 0.4702], ["Si", 0.1667, 0.6667, 0.4293], ["Si", 0.3333, 0.0, 0.4293], ["Si", 0.1667, 0.1667, 0.4293], ["Si", 0.3333, 0.5, 0.4293], ["Si", 0.5, 0.8333, 0.4293], ["Si", 0.5, 0.3333, 0.4293], ["Si", 0.6667, 0.6667, 0.4293], ["Si", 0.8333, 0.0, 0.4293], ["Si", 0.6667, 0.1667, 0.4293], ["Si", 0.8333, 0.5, 0.4293], ["Si", 0.0, 0.8333, 0.4293], ["Si", 0.0, 0.3333, 0.4293], ["C", 1.0, 0.5, 0.4159], ["C", 0.1667, 0.8333, 0.4159], ["C", 0.0, 0.0, 0.4159], ["C", 0.1667, 0.3333, 0.4159], ["C", 0.3333, 0.6667, 0.4159], ["C", 0.3333, 0.1667, 0.4159], ["C", 0.5, 0.5, 0.4159], ["C", 0.6667, 0.8333, 0.4159], ["C", 0.5, 1.0, 0.4159], ["C", 0.6667, 0.3333, 0.4159], ["C", 0.8333, 0.6667, 0.4159], ["C", 0.8333, 0.1667, 0.4159], ["Si", 1.0, 0.5, 0.3749], ["Si", 0.1667, 0.8333, 0.3749], ["Si", 0.0, 0.0, 0.3749], ["Si", 0.1667, 0.3333, 0.3749], ["Si", 0.3333, 0.6667, 0.3749], ["Si", 0.3333, 0.1667, 0.3749], ["Si", 0.5, 0.5, 0.3749], ["Si", 0.6667, 0.8333, 0.3749], ["Si", 0.5, 1.0, 0.3749], ["Si", 0.6667, 0.3333, 0.3749], ["Si", 0.8333, 0.6667, 0.3749], ["Si", 0.8333, 0.1667, 0.3749], ["C", 0.1667, 0.6667, 0.3613], ["C", 0.3333, 0.0, 0.3613], ["C", 0.1667, 0.1667, 0.3613], ["C", 0.3333, 0.5, 0.3613], ["C", 0.5, 0.8333, 0.3613], ["C", 0.5, 0.3333, 0.3613], ["C", 0.6667, 0.6667, 0.3613], ["C", 0.8333, 0.0, 0.3613], ["C", 0.6667, 0.1667, 0.3613], ["C", 0.8333, 0.5, 0.3613], ["C", 0.0, 0.8333, 0.3613], ["C", 0.0, 0.3333, 0.3613], ["H", 0.1667, 0.6667, 0.3381], ["H", 0.3333, 0.0, 0.3381], ["H", 0.1667, 0.1667, 0.3381], ["H", 0.3333, 0.5, 0.3381], ["H", 0.5, 0.8333, 0.3381], ["H", 0.5, 0.3333, 0.3381], ["H", 0.6667, 0.6667, 0.3381], ["H", 0.8333, 0.0, 0.3381], ["H", 0.6667, 0.1667, 0.3381], ["H", 0.8333, 0.5, 0.3381], ["H", 0.0, 0.8333, 0.3381], ["H", 0.0, 0.3333, 0.3381], ["Si", 0.0036, 0.5025, 0.9993], ["Si", 0.1724, 0.8332, 0.9999], ["Si", 0.9996, 0.0005, 0.999], ["Si", 0.1651, 0.3379, 0.9986], ["Si", 0.3355, 0.666, 0.0047], ["Si", 0.3346, 0.165, 0.9985], ["Si", 0.496, 0.4947, 0.0003], ["Si", 0.6689, 0.8311, 0.9989], ["Si", 0.5003, 0.9972, 0.9993], ["Si", 0.6697, 0.3309, 0.998], ["Si", 0.8366, 0.6671, 0.0], ["Si", 0.8334, 0.1646, 0.0013], ["C", 0.1678, 0.6664, 0.0146], ["C", 0.3354, 0.0002, 0.0136], ["C", 0.1677, 0.1693, 0.012], ["C", 0.3323, 0.4975, 0.0147], ["C", 0.5038, 0.8334, 0.0138], ["C", 0.5018, 0.3307, 0.0129], ["C", 0.666, 0.6638, 0.0131], ["C", 0.8334, 0.9973, 0.014], ["C", 0.6661, 0.1646, 0.0135], ["C", 0.835, 0.499, 0.0129], ["C", 0.0041, 0.8351, 0.0131], ["C", 0.9998, 0.3344, 0.0137], ["Si", 0.1666, 0.6666, 0.0551], ["Si", 0.3337, 0.0005, 0.0542], ["Si", 0.1668, 0.1672, 0.0535], ["Si", 0.3329, 0.4993, 0.0551], ["Si", 0.5009, 0.8336, 0.0547], ["Si", 0.5006, 0.3325, 0.0539], ["Si", 0.6666, 0.6663, 0.0541], ["Si", 0.8333, 0.9992, 0.0544], ["Si", 0.6662, 0.1666, 0.0542], ["Si", 0.8333, 0.4993, 0.0539], ["Si", 0.0009, 0.834, 0.0541], ["Si", 0.0001, 0.3336, 0.0543], ["C", 0.1667, 0.5, 0.068], ["C", 0.3333, 0.8333, 0.068], ["C", 0.1667, 1.0, 0.068], ["C", 0.3333, 0.3333, 0.068], ["C", 0.5, 0.6667, 0.068], ["C", 0.5, 0.1667, 0.068], ["C", 0.6667, 0.5, 0.068], ["C", 0.8333, 0.8333, 0.068], ["C", 0.6667, 1.0, 0.068], ["C", 0.8333, 0.3333, 0.068], ["C", 0.0, 0.6667, 0.068], ["C", 0.0, 0.1667, 0.068], ["Si", 0.1667, 0.5, 0.1089], ["Si", 0.3333, 0.8333, 0.1089], ["Si", 0.1667, 1.0, 0.1089], ["Si", 0.3333, 0.3333, 0.1089], ["Si", 0.5, 0.6667, 0.1089], ["Si", 0.5, 0.1667, 0.1089], ["Si", 0.6667, 0.5, 0.1089], ["Si", 0.8333, 0.8333, 0.1089], ["Si", 0.6667, 1.0, 0.1089], ["Si", 0.8333, 0.3333, 0.1089], ["Si", 0.0, 0.6667, 0.1089], ["Si", 0.0, 0.1667, 0.1089], ["C", 0.1667, 0.6667, 0.1226], ["C", 0.3333, 0.0, 0.1226], ["C", 0.1667, 0.1667, 0.1226], ["C", 0.3333, 0.5, 0.1226], ["C", 0.5, 0.8333, 0.1226], ["C", 0.5, 0.3333, 0.1226], ["C", 0.6667, 0.6667, 0.1226], ["C", 0.8333, 0.0, 0.1226], ["C", 0.6667, 0.1667, 0.1226], ["C", 0.8333, 0.5, 0.1226], ["C", 0.0, 0.8333, 0.1226], ["C", 0.0, 0.3333, 0.1226], ["Si", 0.1667, 0.6667, 0.1634], ["Si", 0.3333, 0.0, 0.1634], ["Si", 0.1667, 0.1667, 0.1634], ["Si", 0.3333, 0.5, 0.1634], ["Si", 0.5, 0.8333, 0.1634], ["Si", 0.5, 0.3333, 0.1634], ["Si", 0.6667, 0.6667, 0.1634], ["Si", 0.8333, 0.0, 0.1634], ["Si", 0.6667, 0.1667, 0.1634], ["Si", 0.8333, 0.5, 0.1634], ["Si", 0.0, 0.8333, 0.1634], ["Si", 0.0, 0.3333, 0.1634], ["C", 1.0, 0.5, 0.1769], ["C", 0.1667, 0.8333, 0.1769], ["C", 0.0, 0.0, 0.1769], ["C", 0.1667, 0.3333, 0.1769], ["C", 0.3333, 0.6667, 0.1769], ["C", 0.3333, 0.1667, 0.1769], ["C", 0.5, 0.5, 0.1769], ["C", 0.6667, 0.8333, 0.1769], ["C", 0.5, 1.0, 0.1769], ["C", 0.6667, 0.3333, 0.1769], ["C", 0.8333, 0.6667, 0.1769], ["C", 0.8333, 0.1667, 0.1769], ["Si", 1.0, 0.5, 0.2178], ["Si", 0.1667, 0.8333, 0.2178], ["Si", 0.0, 0.0, 0.2178], ["Si", 0.1667, 0.3333, 0.2178], ["Si", 0.3333, 0.6667, 0.2178], ["Si", 0.3333, 0.1667, 0.2178], ["Si", 0.5, 0.5, 0.2178], ["Si", 0.6667, 0.8333, 0.2178], ["Si", 0.5, 1.0, 0.2178], ["Si", 0.6667, 0.3333, 0.2178], ["Si", 0.8333, 0.6667, 0.2178], ["Si", 0.8333, 0.1667, 0.2178], ["C", 0.1667, 0.6667, 0.2315], ["C", 0.3333, 0.0, 0.2315], ["C", 0.1667, 0.1667, 0.2315], ["C", 0.3333, 0.5, 0.2315], ["C", 0.5, 0.8333, 0.2315], ["C", 0.5, 0.3333, 0.2315], ["C", 0.6667, 0.6667, 0.2315], ["C", 0.8333, 0.0, 0.2315], ["C", 0.6667, 0.1667, 0.2315], ["C", 0.8333, 0.5, 0.2315], ["C", 0.0, 0.8333, 0.2315], ["C", 0.0, 0.3333, 0.2315], ["H", 0.1667, 0.6667, 0.2546], ["H", 0.3333, 0.0, 0.2546], ["H", 0.1667, 0.1667, 0.2546], ["H", 0.3333, 0.5, 0.2546], ["H", 0.5, 0.8333, 0.2546], ["H", 0.5, 0.3333, 0.2546], ["H", 0.6667, 0.6667, 0.2546], ["H", 0.8333, 0.0, 0.2546], ["H", 0.6667, 0.1667, 0.2546], ["H", 0.8333, 0.5, 0.2546], ["H", 0.0, 0.8333, 0.2546], ["H", 0.0, 0.3333, 0.2546], ["O", 0.9896, 0.9981, 0.9636], ["O", 0.0832, 0.4485, 0.7966], ["Nd", 0.6167, 0.7818, 0.8773], ["O", 0.0708, 0.3387, 0.6854], ["O", 0.2506, 0.6984, 0.7416], ["O", 0.1713, 0.7596, 0.9029], ["Sc", 0.3842, 0.1047, 0.7087], ["O", 0.5294, 0.3649, 0.9119], ["Sc", 0.6392, 0.4133, 0.8742], ["O", 0.5887, 0.5665, 0.8595], ["O", 0.3296, 0.6609, 0.629], ["O", 0.7254, 0.6972, 0.7329], ["O", 0.6133, 0.8882, 0.7577], ["Sc", 0.5064, 0.3255, 0.6559], ["O", 0.8114, 0.4375, 0.7638], ["O", 0.3487, 0.2653, 0.6878], ["O", 0.4811, 0.9884, 0.628], ["Sc", 0.1536, 0.4854, 0.6525], ["O", 0.501, 0.9001, 0.857], ["O", 0.3634, 0.3354, 0.8088], ["O", 0.1837, 0.8222, 0.9651], ["O", 0.4375, 0.6279, 0.8099], ["O", 0.6753, 0.3221, 0.9627], ["Sc", 0.8534, 0.6326, 0.7497], ["Nd", 0.7247, 0.1484, 0.8595], ["O", 0.9535, 0.6015, 0.7147], ["O", 0.8326, 0.584, 0.904], ["O", 0.6253, 0.3821, 0.8271], ["O", 0.8213, 0.8643, 0.9076], ["O", 0.0204, 0.704, 0.8448], ["Sc", 0.8227, 0.005, 0.9378], ["O", 0.1577, 0.8365, 0.6281], ["Sc", 0.9898, 0.5903, 0.8818], ["Nd", 0.2739, 0.289, 0.9281], ["Sc", 0.5621, 0.5304, 0.8166], ["O", 0.4943, 0.9843, 0.9646], ["O", 0.5073, 0.174, 0.8671], ["Sc", 0.1621, 0.7646, 0.7094], ["O", 0.9945, 0.9974, 0.6282], ["Nd", 0.0392, 0.0821, 0.8733], ["Sc", 0.9645, 0.2262, 0.7987], ["O", 0.3923, 0.2287, 0.7481], ["O", 0.4746, 0.081, 0.8008], ["O", 0.8862, 0.2023, 0.7511], ["Sc", 0.2545, 0.2568, 0.7726], ["O", 0.1699, 0.9518, 0.716], ["Nd", 0.6723, 0.0952, 0.6608], ["Sc", 0.4271, 0.1985, 0.8271], ["Nd", 0.2649, 0.93, 0.7723], ["O", 0.8236, 0.6731, 0.6299], ["Sc", 0.2753, 0.5988, 0.7814], ["O", 0.6737, 0.3363, 0.6303], ["O", 0.1981, 0.0339, 0.9009], ["O", 0.0015, 0.172, 0.915], ["Nd", 0.6209, 0.7036, 0.6612], ["O", 0.6392, 0.509, 0.6805], ["O", 0.8509, 0.1792, 0.6285], ["O", 0.6731, 0.8316, 0.9636], ["O", 0.3321, 0.1774, 0.6298], ["Nd", 0.8233, 0.9483, 0.7368], ["O", 0.2536, 0.3039, 0.8767], ["O", 0.1675, 0.3629, 0.9637], ["O", 0.2625, 0.4279, 0.7529], ["O", 0.1426, 0.6479, 0.6736], ["O", 0.1732, 0.3402, 0.6276], ["Nd", 0.0439, 0.4212, 0.7294], ["O", 0.0224, 0.5158, 0.9643], ["Nd", 0.656, 0.1917, 0.762], ["O", 0.785, 0.9279, 0.8384], ["O", 0.0453, 0.0968, 0.7833], ["Nd", 0.2664, 0.6585, 0.936], ["Nd", 0.4823, 0.4744, 0.7207], ["O", 0.0101, 0.2484, 0.8426], ["Nd", 0.87, 0.5456, 0.6622], ["O", 0.4557, 0.0087, 0.7388], ["Nd", 0.5563, 0.8889, 0.8075], ["Nd", 0.6517, 0.6024, 0.9334], ["Nd", 0.9503, 0.8649, 0.8139], ["Nd", 0.5072, 0.1417, 0.9301], ["O", 0.015, 0.7832, 0.7728], ["O", 0.7569, 0.6407, 0.7979], ["O", 0.8422, 0.6726, 0.9652], ["Sc", 0.4794, 0.8375, 0.7195], ["O", 0.1029, 0.4873, 0.8969], ["O", 0.683, 0.9393, 0.6983], ["O", 0.6635, 0.8668, 0.6275], ["O", 0.4719, 0.482, 0.9657], ["O", 0.8265, 0.3966, 0.8648], ["Nd", 0.9131, 0.3327, 0.93], ["Nd", 0.8725, 0.492, 0.8131], ["O", 0.5754, 0.2167, 0.6858], ["O", 0.4355, 0.636, 0.9101], ["Nd", 0.1311, 0.1575, 0.6603], ["O", 0.7096, 0.1006, 0.9099], ["O", 0.2057, 0.0243, 0.8308], ["Sc", 0.3056, 0.8206, 0.6488], ["O", 0.8366, 0.1605, 0.9663], ["O", 0.7672, 0.1894, 0.8071], ["O", 0.3756, 0.9019, 0.6885], ["O", 0.4996, 0.4949, 0.6297], ["Nd", 0.2809, 0.9093, 0.8631], ["O", 0.0016, 0.4908, 0.6277], ["Nd", 0.2252, 0.4571, 0.8544], ["O", 0.4468, 0.6476, 0.6994], ["O", 0.3358, 0.16, 0.9632], ["O", 0.3017, 0.7776, 0.8012], ["Nd", 0.0348, 0.8416, 0.9318]]}, "structure_after_r2scan": {"lattice_angstrom": [[9.228, 5.328, 0.0], [-9.228, 5.328, 0.0], [0.0, 0.0, 46.233]], "sites_fractional": [["Si", 0.999, 0.4983, 0.5915], ["Si", 0.1613, 0.8343, 0.5922], ["Si", 0.9963, 0.9985, 0.5936], ["Si", 0.1666, 0.3331, 0.5911], ["Si", 0.3323, 0.6651, 0.5918], ["Si", 0.3314, 0.1679, 0.5937], ["Si", 0.4993, 0.5, 0.5943], ["Si", 0.6654, 0.8412, 0.5933], ["Si", 0.4951, 0.9991, 0.592], ["Si", 0.6685, 0.3344, 0.5939], ["Si", 0.8309, 0.6702, 0.5944], ["Si", 0.8364, 0.1688, 0.5937], ["C", 0.1658, 0.6673, 0.5791], ["C", 0.3302, 0.0015, 0.5792], ["C", 0.1651, 0.1656, 0.5793], ["C", 0.3344, 0.5002, 0.5791], ["C", 0.4969, 0.8335, 0.5789], ["C", 0.5007, 0.3342, 0.5803], ["C", 0.6644, 0.6697, 0.5807], ["C", 0.833, 0.002, 0.5792], ["C", 0.6661, 0.1667, 0.5802], ["C", 0.8325, 0.5024, 0.5801], ["C", 0.9958, 0.8328, 0.5793], ["C", 0.0002, 0.3336, 0.5784], ["Si", 0.1666, 0.6668, 0.5382], ["Si", 0.3327, 0.0006, 0.5384], ["Si", 0.1662, 0.1659, 0.5385], ["Si", 0.334, 0.5002, 0.5383], ["Si", 0.4995, 0.8332, 0.5382], ["Si", 0.5002, 0.3334, 0.5389], ["Si", 0.6663, 0.6673, 0.5391], ["Si", 0.8334, 0.0003, 0.5386], ["Si", 0.6666, 0.1666, 0.5388], ["Si", 0.8329, 0.5006, 0.5387], ["Si", 0.9987, 0.833, 0.5385], ["Si", 0.9997, 0.3328, 0.538], ["C", 0.1667, 0.5, 0.5248], ["C", 0.3333, 0.8333, 0.5248], ["C", 0.1667, 1.0, 0.5248], ["C", 0.3333, 0.3333, 0.5248], ["C", 0.5, 0.6667, 0.5248], ["C", 0.5, 0.1667, 0.5248], ["C", 0.6667, 0.5, 0.5248], ["C", 0.8333, 0.8333, 0.5248], ["C", 0.6667, 1.0, 0.5248], ["C", 0.8333, 0.3333, 0.5248], ["C", 0.0, 0.6667, 0.5248], ["C", 0.0, 0.1667, 0.5248], ["Si", 0.1667, 0.5, 0.4838], ["Si", 0.3333, 0.8333, 0.4838], ["Si", 0.1667, 1.0, 0.4838], ["Si", 0.3333, 0.3333, 0.4838], ["Si", 0.5, 0.6667, 0.4838], ["Si", 0.5, 0.1667, 0.4838], ["Si", 0.6667, 0.5, 0.4838], ["Si", 0.8333, 0.8333, 0.4838], ["Si", 0.6667, 1.0, 0.4838], ["Si", 0.8333, 0.3333, 0.4838], ["Si", 0.0, 0.6667, 0.4838], ["Si", 0.0, 0.1667, 0.4838], ["C", 0.1667, 0.6667, 0.4702], ["C", 0.3333, 0.0, 0.4702], ["C", 0.1667, 0.1667, 0.4702], ["C", 0.3333, 0.5, 0.4702], ["C", 0.5, 0.8333, 0.4702], ["C", 0.5, 0.3333, 0.4702], ["C", 0.6667, 0.6667, 0.4702], ["C", 0.8333, 0.0, 0.4702], ["C", 0.6667, 0.1667, 0.4702], ["C", 0.8333, 0.5, 0.4702], ["C", 0.0, 0.8333, 0.4702], ["C", 0.0, 0.3333, 0.4702], ["Si", 0.1667, 0.6667, 0.4293], ["Si", 0.3333, 0.0, 0.4293], ["Si", 0.1667, 0.1667, 0.4293], ["Si", 0.3333, 0.5, 0.4293], ["Si", 0.5, 0.8333, 0.4293], ["Si", 0.5, 0.3333, 0.4293], ["Si", 0.6667, 0.6667, 0.4293], ["Si", 0.8333, 0.0, 0.4293], ["Si", 0.6667, 0.1667, 0.4293], ["Si", 0.8333, 0.5, 0.4293], ["Si", 0.0, 0.8333, 0.4293], ["Si", 0.0, 0.3333, 0.4293], ["C", 1.0, 0.5, 0.4159], ["C", 0.1667, 0.8333, 0.4159], ["C", 0.0, 0.0, 0.4159], ["C", 0.1667, 0.3333, 0.4159], ["C", 0.3333, 0.6667, 0.4159], ["C", 0.3333, 0.1667, 0.4159], ["C", 0.5, 0.5, 0.4159], ["C", 0.6667, 0.8333, 0.4159], ["C", 0.5, 1.0, 0.4159], ["C", 0.6667, 0.3333, 0.4159], ["C", 0.8333, 0.6667, 0.4159], ["C", 0.8333, 0.1667, 0.4159], ["Si", 1.0, 0.5, 0.3749], ["Si", 0.1667, 0.8333, 0.3749], ["Si", 0.0, 0.0, 0.3749], ["Si", 0.1667, 0.3333, 0.3749], ["Si", 0.3333, 0.6667, 0.3749], ["Si", 0.3333, 0.1667, 0.3749], ["Si", 0.5, 0.5, 0.3749], ["Si", 0.6667, 0.8333, 0.3749], ["Si", 0.5, 1.0, 0.3749], ["Si", 0.6667, 0.3333, 0.3749], ["Si", 0.8333, 0.6667, 0.3749], ["Si", 0.8333, 0.1667, 0.3749], ["C", 0.1667, 0.6667, 0.3613], ["C", 0.3333, 0.0, 0.3613], ["C", 0.1667, 0.1667, 0.3613], ["C", 0.3333, 0.5, 0.3613], ["C", 0.5, 0.8333, 0.3613], ["C", 0.5, 0.3333, 0.3613], ["C", 0.6667, 0.6667, 0.3613], ["C", 0.8333, 0.0, 0.3613], ["C", 0.6667, 0.1667, 0.3613], ["C", 0.8333, 0.5, 0.3613], ["C", 0.0, 0.8333, 0.3613], ["C", 0.0, 0.3333, 0.3613], ["H", 0.1667, 0.6667, 0.3381], ["H", 0.3333, 0.0, 0.3381], ["H", 0.1667, 0.1667, 0.3381], ["H", 0.3333, 0.5, 0.3381], ["H", 0.5, 0.8333, 0.3381], ["H", 0.5, 0.3333, 0.3381], ["H", 0.6667, 0.6667, 0.3381], ["H", 0.8333, 0.0, 0.3381], ["H", 0.6667, 0.1667, 0.3381], ["H", 0.8333, 0.5, 0.3381], ["H", 0.0, 0.8333, 0.3381], ["H", 0.0, 0.3333, 0.3381], ["Si", 0.0035, 0.5017, 0.9989], ["Si", 0.1709, 0.8341, 0.9991], ["Si", 0.0014, 0.9992, 0.9993], ["Si", 0.1633, 0.3354, 0.9981], ["Si", 0.3357, 0.6655, 0.0092], ["Si", 0.3359, 0.1655, 0.9983], ["Si", 0.4971, 0.4949, 0.9999], ["Si", 0.6692, 0.8297, 0.9992], ["Si", 0.4984, 0.9971, 0.9984], ["Si", 0.6716, 0.3321, 0.9984], ["Si", 0.8345, 0.6662, 0.9991], ["Si", 0.832, 0.1635, 0.0011], ["C", 0.1685, 0.667, 0.014], ["C", 0.3344, 0.9995, 0.0131], ["C", 0.1686, 0.1689, 0.0117], ["C", 0.3316, 0.4965, 0.0142], ["C", 0.5033, 0.8333, 0.0133], ["C", 0.5026, 0.3313, 0.0127], ["C", 0.6656, 0.6629, 0.0131], ["C", 0.8342, 0.9972, 0.0137], ["C", 0.6651, 0.1634, 0.0133], ["C", 0.8365, 0.5005, 0.0126], ["C", 0.0027, 0.833, 0.0128], ["C", 0.9991, 0.3335, 0.0133], ["Si", 0.166, 0.6667, 0.0554], ["Si", 0.3335, 0.0007, 0.0539], ["Si", 0.1666, 0.1669, 0.0534], ["Si", 0.3327, 0.4983, 0.0554], ["Si", 0.5015, 0.8344, 0.0552], ["Si", 0.5011, 0.3327, 0.0537], ["Si", 0.667, 0.6658, 0.054], ["Si", 0.8338, 0.9991, 0.0543], ["Si", 0.6657, 0.1664, 0.054], ["Si", 0.8334, 0.4994, 0.0537], ["Si", 0.0007, 0.8338, 0.0538], ["Si", 0.9994, 0.333, 0.0541], ["C", 0.1667, 0.5, 0.068], ["C", 0.3333, 0.8333, 0.068], ["C", 0.1667, 1.0, 0.068], ["C", 0.3333, 0.3333, 0.068], ["C", 0.5, 0.6667, 0.068], ["C", 0.5, 0.1667, 0.068], ["C", 0.6667, 0.5, 0.068], ["C", 0.8333, 0.8333, 0.068], ["C", 0.6667, 1.0, 0.068], ["C", 0.8333, 0.3333, 0.068], ["C", 0.0, 0.6667, 0.068], ["C", 0.0, 0.1667, 0.068], ["Si", 0.1667, 0.5, 0.1089], ["Si", 0.3333, 0.8333, 0.1089], ["Si", 0.1667, 1.0, 0.1089], ["Si", 0.3333, 0.3333, 0.1089], ["Si", 0.5, 0.6667, 0.1089], ["Si", 0.5, 0.1667, 0.1089], ["Si", 0.6667, 0.5, 0.1089], ["Si", 0.8333, 0.8333, 0.1089], ["Si", 0.6667, 1.0, 0.1089], ["Si", 0.8333, 0.3333, 0.1089], ["Si", 0.0, 0.6667, 0.1089], ["Si", 0.0, 0.1667, 0.1089], ["C", 0.1667, 0.6667, 0.1226], ["C", 0.3333, 0.0, 0.1226], ["C", 0.1667, 0.1667, 0.1226], ["C", 0.3333, 0.5, 0.1226], ["C", 0.5, 0.8333, 0.1226], ["C", 0.5, 0.3333, 0.1226], ["C", 0.6667, 0.6667, 0.1226], ["C", 0.8333, 0.0, 0.1226], ["C", 0.6667, 0.1667, 0.1226], ["C", 0.8333, 0.5, 0.1226], ["C", 0.0, 0.8333, 0.1226], ["C", 0.0, 0.3333, 0.1226], ["Si", 0.1667, 0.6667, 0.1634], ["Si", 0.3333, 0.0, 0.1634], ["Si", 0.1667, 0.1667, 0.1634], ["Si", 0.3333, 0.5, 0.1634], ["Si", 0.5, 0.8333, 0.1634], ["Si", 0.5, 0.3333, 0.1634], ["Si", 0.6667, 0.6667, 0.1634], ["Si", 0.8333, 0.0, 0.1634], ["Si", 0.6667, 0.1667, 0.1634], ["Si", 0.8333, 0.5, 0.1634], ["Si", 0.0, 0.8333, 0.1634], ["Si", 0.0, 0.3333, 0.1634], ["C", 1.0, 0.5, 0.1769], ["C", 0.1667, 0.8333, 0.1769], ["C", 0.0, 0.0, 0.1769], ["C", 0.1667, 0.3333, 0.1769], ["C", 0.3333, 0.6667, 0.1769], ["C", 0.3333, 0.1667, 0.1769], ["C", 0.5, 0.5, 0.1769], ["C", 0.6667, 0.8333, 0.1769], ["C", 0.5, 1.0, 0.1769], ["C", 0.6667, 0.3333, 0.1769], ["C", 0.8333, 0.6667, 0.1769], ["C", 0.8333, 0.1667, 0.1769], ["Si", 1.0, 0.5, 0.2178], ["Si", 0.1667, 0.8333, 0.2178], ["Si", 0.0, 0.0, 0.2178], ["Si", 0.1667, 0.3333, 0.2178], ["Si", 0.3333, 0.6667, 0.2178], ["Si", 0.3333, 0.1667, 0.2178], ["Si", 0.5, 0.5, 0.2178], ["Si", 0.6667, 0.8333, 0.2178], ["Si", 0.5, 1.0, 0.2178], ["Si", 0.6667, 0.3333, 0.2178], ["Si", 0.8333, 0.6667, 0.2178], ["Si", 0.8333, 0.1667, 0.2178], ["C", 0.1667, 0.6667, 0.2315], ["C", 0.3333, 0.0, 0.2315], ["C", 0.1667, 0.1667, 0.2315], ["C", 0.3333, 0.5, 0.2315], ["C", 0.5, 0.8333, 0.2315], ["C", 0.5, 0.3333, 0.2315], ["C", 0.6667, 0.6667, 0.2315], ["C", 0.8333, 0.0, 0.2315], ["C", 0.6667, 0.1667, 0.2315], ["C", 0.8333, 0.5, 0.2315], ["C", 0.0, 0.8333, 0.2315], ["C", 0.0, 0.3333, 0.2315], ["H", 0.1667, 0.6667, 0.2546], ["H", 0.3333, 0.0, 0.2546], ["H", 0.1667, 0.1667, 0.2546], ["H", 0.3333, 0.5, 0.2546], ["H", 0.5, 0.8333, 0.2546], ["H", 0.5, 0.3333, 0.2546], ["H", 0.6667, 0.6667, 0.2546], ["H", 0.8333, 0.0, 0.2546], ["H", 0.6667, 0.1667, 0.2546], ["H", 0.8333, 0.5, 0.2546], ["H", 0.0, 0.8333, 0.2546], ["H", 0.0, 0.3333, 0.2546], ["O", 0.9955, 0.995, 0.9635], ["O", 0.0509, 0.454, 0.7896], ["Nd", 0.621, 0.7967, 0.8761], ["O", 0.0762, 0.3347, 0.6843], ["O", 0.251, 0.6923, 0.7399], ["O", 0.1672, 0.7661, 0.902], ["Sc", 0.3844, 0.0973, 0.7082], ["O", 0.5254, 0.3726, 0.9121], ["Sc", 0.6313, 0.4234, 0.8739], ["O", 0.5688, 0.5711, 0.8611], ["O", 0.3252, 0.6583, 0.6283], ["O", 0.7346, 0.7057, 0.7299], ["O", 0.5961, 0.8682, 0.7589], ["Sc", 0.5077, 0.3194, 0.6558], ["O", 0.7492, 0.4449, 0.7648], ["O", 0.3506, 0.2617, 0.6881], ["O", 0.4791, 0.9867, 0.6277], ["Sc", 0.1537, 0.4843, 0.6516], ["O", 0.5056, 0.9176, 0.8566], ["O", 0.3542, 0.3408, 0.8068], ["O", 0.176, 0.8203, 0.964], ["O", 0.4114, 0.6279, 0.8136], ["O", 0.6839, 0.3273, 0.9632], ["Sc", 0.8571, 0.6343, 0.7455], ["Nd", 0.7175, 0.1657, 0.858], ["O", 0.9543, 0.5772, 0.7146], ["O", 0.8296, 0.5977, 0.9025], ["O", 0.6144, 0.3941, 0.8264], ["O", 0.8094, 0.8607, 0.9092], ["O", 0.021, 0.7239, 0.8443], ["Sc", 0.834, 0.0019, 0.9407], ["O", 0.1576, 0.8335, 0.6275], ["Sc", 0.9829, 0.5973, 0.8797], ["Nd", 0.2702, 0.2778, 0.9289], ["Sc", 0.5485, 0.5406, 0.8177], ["O", 0.4905, 0.9817, 0.9635], ["O", 0.4997, 0.1833, 0.866], ["Sc", 0.1621, 0.7527, 0.7082], ["O", 0.9961, 0.9976, 0.6286], ["Nd", 0.0388, 0.0996, 0.8729], ["Sc", 0.953, 0.2336, 0.7977], ["O", 0.3819, 0.2206, 0.7475], ["O", 0.4567, 0.083, 0.7997], ["O", 0.8696, 0.2083, 0.7494], ["Sc", 0.2466, 0.2555, 0.7711], ["O", 0.1698, 0.9362, 0.7188], ["Nd", 0.6658, 0.0769, 0.6598], ["Sc", 0.4182, 0.2079, 0.826], ["Nd", 0.254, 0.9294, 0.7691], ["O", 0.8231, 0.6704, 0.6303], ["Sc", 0.2591, 0.5965, 0.7809], ["O", 0.6765, 0.3388, 0.63], ["O", 0.1845, 0.0332, 0.9011], ["O", 0.0004, 0.1708, 0.9164], ["Nd", 0.6256, 0.6947, 0.6613], ["O", 0.6429, 0.5004, 0.6811], ["O", 0.8454, 0.1775, 0.6287], ["O", 0.6723, 0.8292, 0.964], ["O", 0.3318, 0.1778, 0.6295], ["Nd", 0.8091, 0.9497, 0.7389], ["O", 0.2555, 0.3126, 0.8788], ["O", 0.1648, 0.3571, 0.9631], ["O", 0.2595, 0.4281, 0.752], ["O", 0.1361, 0.6427, 0.6719], ["O", 0.1724, 0.3395, 0.6268], ["Nd", 0.0487, 0.4147, 0.7278], ["O", 0.0297, 0.5202, 0.9639], ["Nd", 0.6454, 0.2004, 0.7635], ["O", 0.8154, 0.9541, 0.8442], ["O", 0.0307, 0.097, 0.781], ["Nd", 0.2581, 0.6707, 0.9341], ["Nd", 0.4859, 0.4694, 0.72], ["O", 0.0188, 0.2722, 0.8402], ["Nd", 0.8668, 0.535, 0.6607], ["O", 0.4597, 0.0099, 0.739], ["Nd", 0.5287, 0.8921, 0.807], ["Nd", 0.6418, 0.6116, 0.9327], ["Nd", 0.9544, 0.8837, 0.8145], ["Nd", 0.5284, 0.1629, 0.9319], ["O", 0.0019, 0.7624, 0.7755], ["O", 0.7478, 0.672, 0.8048], ["O", 0.8339, 0.6724, 0.964], ["Sc", 0.4773, 0.8289, 0.7197], ["O", 0.1012, 0.4968, 0.8967], ["O", 0.6811, 0.9359, 0.6982], ["O", 0.6582, 0.8596, 0.6284], ["O", 0.4706, 0.4838, 0.9653], ["O", 0.8241, 0.4172, 0.8596], ["Nd", 0.9277, 0.3325, 0.9309], ["Nd", 0.8629, 0.527, 0.8111], ["O", 0.5702, 0.2022, 0.6839], ["O", 0.4464, 0.6675, 0.9114], ["Nd", 0.1375, 0.1667, 0.6589], ["O", 0.7185, 0.1524, 0.9074], ["O", 0.1969, 0.0415, 0.8332], ["Sc", 0.304, 0.8179, 0.6481], ["O", 0.8321, 0.1567, 0.966], ["O", 0.7442, 0.1564, 0.8057], ["O", 0.3721, 0.8926, 0.6885], ["O", 0.5, 0.4957, 0.6301], ["Nd", 0.2779, 0.9345, 0.8658], ["O", 0.9995, 0.4878, 0.6271], ["Nd", 0.2304, 0.47, 0.8568], ["O", 0.4505, 0.6396, 0.6984], ["O", 0.3411, 0.1623, 0.9629], ["O", 0.2901, 0.7809, 0.7976], ["Nd", 0.0226, 0.8321, 0.9307]]}, "definitions": "The barrier for holes is the channel's valence edge less the insulator's, and that for electrons is the insulator's conduction edge less the channel's. By our own rule, the glass's valence edge passes over one filled level for every 20 anions, which in oxides usually puts it 0.2 to 0.7 eV under the highest, and with nitrogen can put it further. Its conduction edge passes over up to as many empty levels that are spread over fewer than ten atoms.", "run_times": ["r²SCAN and HSE06 on the channel's crystal in our DFT code (8 atoms): 8 s on 16 vCPUs (Intel Xeon).", "melt, quench and vibrations of the glass with PET-MAD, 6 runs (100 atoms): 854 to 1,808 s each on 4 vCPUs (AMD EPYC, Intel Xeon).", "r²SCAN relaxation of the glass in our DFT code, 6 runs (100 atoms): 264 to 701 s each on 16 vCPUs (AMD EPYC, Intel Xeon).", "levels of the glass in our DFT code, once with HSE06 and twice with dielectric-dependent PBE0, 6 runs (100 atoms): 231 to 474 s each on 16 vCPUs (AMD EPYC, Intel Xeon).", "melt and quench of the insulator on the channel with PET-MAD, 10 runs (275 atoms): 754 to 4,986 s each on 16 vCPUs (AMD EPYC, Intel Xeon).", "r²SCAN relaxation of the stack in our DFT code, 10 runs (371 atoms): 276 to 831 s each on 16 vCPUs (AMD EPYC, Intel Xeon)."]}